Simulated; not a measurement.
{"formula": "AgPdZr2F11", "space_group": "C2/m", "property": "altermagnetism and spin splitting", "method": {"name": "r²SCAN", "program": "dft", "known_error": "Its classing of a given order agreed with a second analysis for all 137 antiferromagnets in our tests, so it is as sure as the calculated order and structure."}, "notes": ["These values belong to the calculated collinear order, which may well not be the real one, and another order would have others.", "In the calculated order, spins are opposed in half of the Pd–Pd pairs at 5.89 Å and in all at 6.99 Å. The real crystal's pattern can be another.", "The remaining notes are on the crystal's structure and ground state.", "r²SCAN can choose the wrong magnetic order, or give one to a crystal that really has none."], "caution": "The crystal's structure or ground state is in some doubt; see the notes after the results.", "values": {"is_altermagnet": false, "largest_spin_moment_within_a_sphere_μB": 1.47}, "structure": {"cell": {"a": 9.469, "b": 6.992, "c": 7.842, "beta": 116.38}, "sites": [["Ag", "2a", 0, 0, 0], ["Pd", "2c", 0, 0, 0.5], ["Zr", "4i", 0.4933, 0, 0.7638], ["F", "2d", 0, 0.5, 0.5], ["F", "4g", 0, 0.3362, 0], ["F", "4i", 0.2556, 0, 0.6534], ["F", "4i", 0.2764, 0, 0.1071], ["F", "8j", 0.0168, 0.2151, 0.3079]], "relaxed_in": "r²SCAN", "starting_structure": "a measured one from the Crystallography Open Database"}, "ground_state": {"method": "r²SCAN", "program": "dft", "energy_above_hull_meV_per_atom": 21, "magnetic_order": "antiferromagnetic"}, "notes_on_the_results": {"notes": ["It isn't an altermagnet, since a translation takes one spin's atoms to the other's, which makes the two spins' bands the same at every k-point. None of the orders that were searched is one.", "The remaining notes are on the crystal's structure and ground state.", "Without a U, the gap in r²SCAN of a compound with moments on an open d shell can be several times too narrow."]}}